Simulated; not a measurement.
{"material": "amorphous Zr₆₇Cu₃₃", "family": "amorphous metals", "design": {"base": "Zr", "second": "Cu", "second_percent": 33, "third": null, "third_percent": 0, "fourth": null, "fourth_percent": 0}, "nominal_atomic_percent": {"Cu": 33.0, "Zr": 67.0}, "method": "The learned potential PET-MAD-S 1.6 cooled 6 melts of about 100 atoms (starting temperature 1700 to 1900 K) at 14 to 15 K/ps, with its pressure corrected to DFT's, to 45% of their starting temperature, and then to 300 K in a few ps. r²SCAN then relaxed each glass's atoms and volume at 0 K. So fast a quench leaves more disorder than a real glass has, and the composition may really crystallise or unmix. VASP then calculated the cells in r²SCAN at one k-point, without spin. A cell counts as relaxed if no force is over 0.15 eV/Å. For the moduli, our DFT code relaxed the atoms of each cell further, to a tolerance of 0.01 eV/Å, in r²SCAN at one k-point, at VASP's volume and with spin treated as in VASP. In the cells that gave moduli, atoms moved by up to 0.43 Å, so some of the moduli are of a slightly different structure from the other values'. Our DFT code then relaxed the atoms again under each of six strains, at ±1%. A cell gives no moduli if an atom then moves by over 0.15 Å. The cells that stay elastic may be stiffer than the others. A standard error from two or three cells can be far too small. One k-point is coarse for a metal, so a finer mesh could move the moduli either way. The moduli are Voigt's averages, an upper bound. Neighbours are counted within the mean of their solid-angle shells, and their means are over the atoms. The mean bond length averages each kind of bond's median. The formation energy is from the elements' crystals and molecules, whose runs had their own cutoff and k-meshes, with no correction.", "check_against_measurements": {"summary": "Against measurements on amorphous metals, this method's mean error, and its root-mean-square error in a change, were: density 3% high and 9% (31 cases); Young's modulus 9% low and 17% (58 cases, and 2 with no value). Over amorphous materials of all sorts, they were 1% high and 2% for 50 bond lengths, and 1% high and 13% for 53 coordination numbers. No formation energy or thermal conductivity was compared. Magnetisations were compared almost only for alloys rich in Fe, Co and Ni. The spins start parallel, so a dilute alloy can keep a moment here and really be no ferromagnet, as Co₄₅Y₅₅ did, with 0.12 T. Moduli for which DFT relaxed the atoms under strain, as here, weren't compared with measurements. In those that were, a learned potential proposed how the atoms shift, which relaxes them less fully, and so gives stiffer values. So this record's method is probably further below measured moduli, on average, than that comparison shows.", "properties": {"density": {"bar": "missed, with an error in a change of 9%, against a bar of 5.5% and 80% for predicting no change", "least_change_taken_as_resolved": "10%"}, "Young's modulus": {"bar": "unchecked", "least_change_taken_as_resolved": "22%"}}}, "density_g_per_cm3": {"mean": 7.029, "standard_error": 0.006, "cells": 6}, "youngs_modulus_gpa": {"mean": 61.468, "standard_error": 0.349, "cells": 3}, "mean_coordination": {"mean": 12.23, "standard_error": 0.053, "cells": 6}, "mean_bond_length_angstrom": {"mean": 3.016, "standard_error": 0.003, "cells": 6}, "formation_energy_ev_per_atom": {"mean": -0.004, "standard_error": 0.002, "cells": 6}, "reuss_lower_bound_on_youngs_modulus_gpa": 58.53, "neighbours": {"Cu": {"Cu": {"number": 2.505, "median_distance_angstrom": 2.617}, "Zr": {"number": 8.066, "median_distance_angstrom": 2.843}}, "Zr": {"Cu": {"number": 3.973, "median_distance_angstrom": 2.843}, "Zr": {"number": 9.075, "median_distance_angstrom": 3.221}}}, "notes_on_the_results": {"remarks": ["Cell 4 gave no elastic constants. An atom moved by over 0.15 Å under a strain of 1%, which doesn't count as elastic.", "Cell 5 gave no elastic constants. An atom moved by over 0.15 Å under a strain of 1%, which doesn't count as elastic.", "Cell 6 gave no elastic constants. An atom moved by over 0.15 Å under a strain of 1%, which doesn't count as elastic."]}, "run_times": ["tight r²SCAN relaxation in our DFT code, 6 runs (97 to 103 atoms): 71 to 141 s each on 16 vCPUs (AMD EPYC, Intel Xeon).", "r²SCAN relaxations in our DFT code at a strain of each sign, 21 runs (97 to 103 atoms): 78 to 438 s each on 16 vCPUs (AMD EPYC, Intel Xeon)."]}